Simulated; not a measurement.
{"formula": "Tl2SbSe3", "space_group": "C2/m", "property": "Bader charges", "method": {"name": "r²SCAN+rVV10, with Bader's analysis of the density", "program": "our DFT code", "known_error": "In our tests on over 100 crystals, our DFT code's and VASP's mean charges of an element differed by 0.01 e in the median, and by about 0.3 e at most, in perchlorates, where our DFT code's match a calculation with all the electrons."}, "notes": ["Sites are numbered by element in the order of the structure's list, and are given only where an element's atoms differ by 0.05 e or more.", "A Bader charge is not an oxidation state: in a salt it's usually smaller, and in an alloy it also counts how the atoms share the space.", "Our own script averages the atoms' charges, and gives any maximum of the density on a bond between two like atoms of a non-metal or metalloid to those atoms.", "Electrons between the atoms, as in an electride, count as an atom's unless the density has a maximum there.", "The values leave out spin–orbit coupling."], "caution": "The crystal's structure or ground state is in some doubt; see the notes after the results.", "structure": {"cell": {"a": 7.172, "b": 12.399, "c": 7.905, "beta": 107.68}, "sites": [["Tl", "2a", 0, 0, 0], ["Tl", "2d", 0, 0.5, 0.5], ["Tl", "4g", 0, 0.333, 0], ["Sb", "4h", 0, 0.1669, 0.5], ["Se", "4i", 0.2386, 0, 0.7166], ["Se", "8j", 0.2389, 0.3335, 0.7154]], "relaxed_in": "r²SCAN+rVV10", "starting_structure": "a calculated one from the Alexandria database"}, "values": {"mean_charges_e": {"Tl": 0.6, "Sb": 1.02, "Se": -0.74}, "charges_of_unlike_sites_e": {"Tl1": 0.54, "Tl2": 0.8, "Tl3": 0.54}, "mean_basin_volumes_Å3": {"Tl": 27.6, "Sb": 22.5, "Se": 29.9}}, "ground_state": {"method": "r²SCAN+rVV10", "program": "our DFT code", "energy_above_hull_meV_per_atom": 21, "magnetic_order": "none"}, "notes_on_the_results": {"notes": ["The remaining notes are on the crystal's structure and ground state.", "The ground state's bands, in r²SCAN+rVV10, touch or overlap only slightly, and that functional can close a real gap."]}, "run_times": {"this_property": ["Our DFT code, r²SCAN+rVV10 single point with Bader charges (12 atoms, 135 k-points): 19 s on 16 vCPUs (Intel Xeon)."]}}